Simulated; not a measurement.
{"formula": "Cs2SO4", "space_group": "Pnma", "property": "the optical frequencies, with the atoms that move in each", "method": {"name": "lattice dynamics at Γ, starting from the crystal as relaxed in revPBE+D3", "program": "our DFT code", "run_in": "revPBE+D3", "as_run": ["Our DFT code calculated the vibrations at Γ by perturbation theory in revPBE+D3, for the relaxed crystal."], "in_general": "The harmonic frequencies at the zone centre of the primitive cell are calculated in the ground state's own method and magnetic order, for a metal or an insulator. They leave out the longitudinal shift, anharmonicity and the rest of the zone, so they can't show that a crystal is stable. Against 15 or more crystals' measurements, r²SCAN's and HSE06's highest frequency was typically 2 or 3% off, more if soft. Our DFT code gives the force constants, or VASP the forces on displaced atoms, from which our own scripts take them. The scripts impose the crystal's symmetry and the acoustic sum rule, and find the modes."}, "notes": ["Our DFT code calculated the vibrations at Γ by perturbation theory in revPBE+D3, for the relaxed crystal."], "structure": {"cell": {"a": 8.425, "b": 6.352, "c": 11.162}, "sites": [["Cs", "4c", 0.009, 0.25, 0.198], ["Cs", "4c", 0.3264, 0.25, 0.9103], ["S", "4c", 0.2609, 0.25, 0.5831], ["O", "4c", 0.2032, 0.25, 0.455], ["O", "4c", 0.4388, 0.25, 0.5867], ["O", "8d", 0.1983, 0.0564, 0.6452]], "relaxed_in": "revPBE+D3", "starting_structure": "a measured one from the Crystallography Open Database"}, "values": {"lowest_optical_vibration_at_Γ_in_cm⁻¹": 35, "highest_vibration_at_Γ_without_the_longitudinal_shift_in_cm⁻¹": 1083}, "notes_on_the_results": {"notes": ["Optical vibrations at Γ in cm⁻¹, each with the element that has the largest share of its kinetic energy: 35 (77% Cs), 39 (87% Cs), 43 (73% Cs), 43 (99% Cs), 44 (97% Cs), 44 (87% Cs), 48 (90% Cs), 50 (98% Cs), 52 (98% Cs), 53 (98% Cs), 54 (80% Cs), 55 (72% Cs), 55 (87% Cs), 56 (98% Cs), 58 (96% Cs), 62 (88% Cs), 64 (92% Cs), 64 (89% Cs), 67 (87% Cs), 72 (72% O), 74 (71% O), 75 (79% Cs), 78 (82% Cs), 86 (64% O), 88 (81% O), 88 (77% O), 90 (54% O), 91 (80% O), 91 (57% O), 92 (53% O), 93 (91% O), 94 (81% O), 95 (94% O), 97 (71% O), 98 (89% O), 100 (88% O), 102 (74% O), 102 (69% O), 105 (79% O), 106 (68% O), 107 (57% O), 108 (81% O), 111 (87% O), 115 (67% O), 127 (63% O), 413 (100% O), 416 (100% O), 417 (100% O), 418 (100% O), 418 (100% O), 419 (100% O), 420 (100% O), 420 (100% O), 570 (78% O), 571 (79% O), 572 (80% O), 573 (78% O), 574 (78% O), 574 (78% O), 575 (78% O), 575 (78% O), 576 (79% O), 577 (81% O), 578 (80% O), 583 (81% O), 913 (100% O), 913 (100% O), 913 (100% O), 913 (100% O), 1022 (54% O), 1028 (54% O), 1031 (54% O), 1031 (54% O), 1031 (54% O), 1033 (54% O), 1033 (54% O), 1051 (55% O), 1063 (54% O), 1066 (54% O), 1074 (54% O), 1083 (54% O). In a polar crystal these are the transverse frequencies.", "Each element's frequency in cm⁻¹, if one of its atoms moved in every primitive cell, all in step, with the other atoms held, as a root mean square over sites and directions: Cs 61, S 759 and O 561. The root mean square of all the frequencies at Γ, with the three acoustic ones as zero, is 513 cm⁻¹."]}, "run_times": {"this_calculation": ["Our DFT code, revPBE+D3 DFPT Γ-point phonons with their ground state (28 atoms, 18 k-points): 6.8 min on 16 vCPUs (Intel Xeon)."]}}